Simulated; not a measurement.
{"formula": "Pd3Se2", "space_group": "C2/c", "property": "plasma frequency and Fermi velocity", "method": {"name": "r²SCAN", "program": "The DFT code and BoltzTraP2 26.3.1", "known_error": "In our tests on 28 metals, its plasma frequencies missed the measured ones by 13% in the median and were mostly too high, most of all in the magnets Fe and FeSn, at 1.7 and 2.6 times the measured."}, "notes": ["BoltzTraP2 interpolated the bands from 15327 irreducible k-points. The sums over the Fermi surface are at 300 K, without spin–orbit coupling. The plasma frequency is Drude's, unscreened. All electrons are taken to have one mean free path λ, which isn't calculated. Correlations that make electrons heavier are left out.", "The remaining notes are on the crystal's structure and ground state.", "The crystal's structure is within 0.1 Å of space group Ibam."], "caution": "The crystal's structure or ground state is in some doubt; see the notes after the results.", "values": {"plasma_frequency_eV": 3.59, "rms_fermi_velocity_1e5_m_per_s": 3.47, "resistivity_times_mean_free_path_1e-16_ohm_m2": 14.9, "lowest_plasma_frequency_eV": 3.31, "highest_plasma_frequency_eV": 3.82, "resistivity_times_mean_free_path_along_best_axis_1e-16_ohm_m2": 13.6, "resistivity_times_mean_free_path_along_worst_axis_1e-16_ohm_m2": 18.4}, "structure": {"cell": {"a": 11.823, "b": 6.296, "c": 5.239, "beta": 116.13}, "sites": [["Pd", "4e", 0, 0.0042, 0.25], ["Pd", "8f", 0.1155, 0.3752, 0.111], ["Se", "8f", 0.1485, 0.2394, 0.6514]], "relaxed_in": "r²SCAN", "starting_structure": "a calculated one from the Alexandria database"}, "ground_state": {"method": "r²SCAN", "program": "dft", "energy_above_hull_meV_per_atom": 83, "magnetic_order": "none"}, "notes_on_the_results": {"notes": ["The plasma frequency is 3.82 eV at 8° from c, 3.62 along b and 3.31 at 8° from the normal to the bc plane, with a root mean square of 3.59. On their own k-mesh, these sums have 0.72 states per eV and atom at the Fermi level.", "The resistivity times λ is 18.4 × 10⁻¹⁶ Ω m² at 6° from the normal to the bc plane and 13.6 across that direction, with a harmonic mean of 14.9.", "The remaining notes are on the crystal's structure and ground state.", "Another structure of this formula, one built by analogy with a form of Ni₃Se₂, in space group R32, lies 67 meV per atom below the crystal."]}, "run_times": {"this_property": ["r²SCAN single point with band energies, 30 runs (10 atoms, 256 k-points): from 15 s (bands at 137 k-points) to 47 s (bands at 1,179 k-points) on 16 vCPUs (AMD EPYC), summing to 15 min.", "BoltzTraP2, band interpolation and Boltzmann transport, 4 runs (10 atoms, 6 bands): from 3 s (137 irreducible k-points) to 32 s (2,444 irreducible k-points) on 4 vCPUs (AMD EPYC), summing to 45 s.", "BoltzTraP2, band interpolation and Boltzmann transport, 2 runs (10 atoms, 6 bands): 2.4 min (6,712 irreducible k-points) and 10 min (15,327 irreducible k-points) on 32 vCPUs (AMD EPYC).", "Together these used 11 vCPU-hours."]}}